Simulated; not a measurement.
{"material": "amorphous SiO₂/largely crystalline HfO₂ with an oxide layer of 75% Li and 25% Th", "family": "dipole layers between amorphous silica and largely crystalline hafnia", "design": {"dopant": "Th", "codopant": "Li", "share": 75}, "added_cations_1e14_per_cm2": {"Li": 5.44, "Th": 1.81}, "method": "Learned potentials made this structure. NEP89 quenched the two films, and PET-MAD relaxed them, and then, with every mass set to 25 u, melted the middle of the stack at 5000 K, held it at 3200 K for 4.5 ps, cooled it to 1400 K in 9 ps and then to 100 K, and relaxed it. r²SCAN at 500 eV (PAW, Γ point, dipole correction) then relaxed it for up to 12 steps, towards 0.12 eV/Å. Atoms tagged 0 stayed where the potentials put them, and those tagged 2 moved as one body. The undoped stacks' and crystalline oxides' values were calculated beforehand in the DFT code, with the same PAW files. A threshold shift is the vacuum step of a blank, which is the same stack with a layer of HfO₂, less this stack's.", "check_against_measurements": "This method missed its check: for six elements, differences between mean shifts were 0.32 V off, where 0.25 was allowed and predicting no change gives 0.44. That supports a large change's direction, and not its size. The other quantities are unchecked. No measured shift was compared for Li. No measured shift was compared for Th.", "limits": "There is no silicon channel, gate metal or fixed charge, and the layer was put at the interface by hand. The potentials have no explicit long-range electrostatics. PET-MAD's energies favour large dipoles more than r²SCAN's do, so it probably exaggerates differences between layers. The slab's free faces can set its gap. The melt's height is fixed by an assumed volume for each oxide, which the added thickness mostly repeats.", "note": "This is one small glass. Its step scatters from glass to glass by 0.6 to 1.2 V, depending on the layer, so only the mean of many is a prediction. A state's shares are as the DFT code divides it among the atoms, and another division would give other shares.", "zero_of_the_shifts": "The blank only adds HfO₂ to HfO₂, which should shift nothing, yet its vacuum step lies 0.26 ± 0.05 V from that of the stack with no layer, for an unknown cause. So the zero of these shifts is unsure by about that much, and those from the blank were mostly more negative than the measured ones.", "threshold_shift_of_all_cells_V": {"mean": -0.895, "standard_error": 0.072, "cells": 128, "mean_from_the_stack_with_no_layer": -0.631}, "r2SCAN": {"vacuum_step_hafnia_less_silica_eV": -1.186, "slab_gap_eV": 3.583, "highest_filled_state_shares": {"Si": 0.05, "O": 0.93, "Hf": 0.0, "Li": 0.02, "Th": 0.0}, "lowest_empty_state_shares": {"Si": 0.02, "O": 0.43, "Hf": 0.15, "Li": 0.03, "Th": 0.36}, "threshold_shift_V": -0.354, "largest_force_left_eV_per_angstrom": 0.066, "dopants": {"Li": {"effective_coordination_number": 2.93, "oxygen_bond_angstrom": 1.945, "share_of_its_oxygens_on_Si": 0.56, "share_of_its_oxygens_on_Hf": 0.62}, "Th": {"effective_coordination_number": 5.47, "oxygen_bond_angstrom": 2.315, "share_of_its_oxygens_on_Si": 0.55, "share_of_its_oxygens_on_Hf": 0.64}}, "Si_O_Si_bridges": 41, "oxygens_on_one_Si": 14, "O_O_bonds": 0}, "structure_from_the_learned_potentials": {"cell_angstrom": [10.5, 10.5, 29.0], "elements": "Si O Si O O O O Si Si Si O Si Si O O O O O Si O O O Si Si O O Si O O Si Si O Si O O O O O Si O O Si O O O O O Si Si O O O O Si Si O O O O O O Si Si O O O O Si O Si O O O Hf Hf O Hf Hf O Hf Hf O O O O O O O O O Hf Hf Hf O O O O O O O Hf Hf Hf Hf O O O O Hf O O O Hf O O Hf O O O O O Hf O O O O O Hf O O O O Hf O Hf Hf Hf Hf O O O O O Hf O Li Li O Li Th Li O Th O O O O Li Li", "tags": "111110010000110110011101010101100001001110000101001011000001110010111011222111211211211111222111121211121212111112122212112122121112111112111221111111111111111", "positions_angstrom": [[6.521, 6.802, 10.073], [2.397, 4.999, 14.16], [1.877, 4.336, 10.95], [3.548, 0.907, 12.543], [7.159, 0.224, 10.17], [4.228, 0.771, 6.35], [3.615, 0.023, 8.705], [10.017, 5.98, 10.407], [8.544, 1.323, 6.466], [1.654, 8.799, 6.971], [7.317, 7.693, 6.448], [6.32, 3.353, 6.502], [3.042, 5.971, 17.706], [6.958, 2.974, 10.293], [10.498, 6.438, 8.892], [4.067, 9.215, 14.014], [9.033, 4.695, 10.052], [3.289, 8.769, 6.801], [4.272, 9.977, 7.32], [6.867, 8.184, 10.784], [4.754, 6.414, 13.951], [0.305, 6.316, 15.736], [1.027, 1.058, 6.182], [5.58, 2.926, 9.473], [3.034, 5.487, 8.367], [4.451, 2.072, 10.279], [7.544, 6.204, 7.09], [9.497, 7.209, 11.191], [8.376, 9.32, 8.331], [3.15, 1.713, 11.213], [7.779, 4.2, 10.898], [3.107, 3.1, 7.477], [0.102, 6.146, 7.312], [7.594, 2.522, 5.918], [7.888, 10.376, 6.05], [8.721, 0.886, 14.314], [9.104, 5.886, 6.783], [1.35, 9.315, 8.512], [4.677, 0.104, 13.385], [9.756, 0.094, 10.229], [0.589, 5.141, 11.495], [2.081, 4.222, 8.012], [1.308, 1.248, 7.787], [0.946, 4.78, 7.004], [2.177, 1.953, 5.404], [2.402, 3.058, 11.777], [8.712, 1.345, 8.111], [7.008, 9.679, 11.388], [7.343, 9.203, 7.051], [6.665, 4.953, 6.51], [8.071, 3.68, 12.38], [1.139, 9.95, 5.924], [5.707, 10.039, 12.248], [4.002, 5.621, 9.627], [8.544, 0.18, 9.235], [5.803, 9.532, 7.442], [6.145, 2.661, 7.981], [0.892, 7.412, 6.662], [7.179, 6.339, 8.669], [2.147, 4.639, 17.823], [1.511, 3.781, 9.464], [8.572, 9.831, 14.035], [2.012, 0.276, 8.899], [4.918, 3.121, 5.666], [3.082, 5.451, 10.954], [10.025, 1.533, 5.822], [2.024, 0.877, 10.396], [3.871, 5.259, 14.745], [5.042, 4.431, 9.464], [3.613, 2.255, 6.176], [4.894, 6.943, 9.851], [8.277, 9.653, 12.432], [1.996, 9.689, 21.748], [9.002, 8.018, 22.878], [0.262, 5.581, 21.269], [0.177, 6.396, 19.342], [9.017, 2.708, 20.666], [9.216, 2.335, 15.73], [9.011, 4.592, 21.775], [7.093, 5.406, 17.542], [5.461, 8.06, 19.23], [7.252, 6.773, 23.006], [7.288, 6.359, 19.356], [7.335, 1.185, 20.516], [5.5, 1.626, 22.452], [0.182, 9.098, 19.624], [7.137, 9.11, 19.39], [4.865, 3.963, 14.693], [8.836, 4.461, 17.597], [7.459, 3.478, 15.211], [3.743, 0.29, 22.285], [7.244, 0.29, 22.296], [5.499, 8.026, 22.871], [5.098, 9.7, 17.405], [3.796, 3.669, 20.145], [1.947, 1.883, 18.701], [9.131, 5.842, 13.929], [3.754, 9.212, 23.588], [9.032, 7.108, 17.376], [9.002, 1.622, 22.468], [0.224, 0.504, 18.498], [5.661, 2.413, 16.029], [3.682, 0.569, 18.388], [3.762, 5.585, 21.268], [3.766, 9.072, 19.553], [2.001, 1.626, 22.45], [0.122, 1.115, 16.531], [1.991, 7.119, 21.071], [9.056, 7.293, 15.34], [3.677, 1.141, 20.455], [10.104, 2.996, 13.964], [3.838, 6.277, 19.139], [1.991, 2.674, 20.625], [5.512, 4.598, 21.765], [9.044, 1.832, 18.752], [0.241, 0.288, 22.295], [5.492, 7.118, 21.065], [3.752, 6.771, 23.009], [0.303, 3.802, 16.138], [0.248, 9.208, 23.596], [5.55, 1.558, 18.816], [7.436, 0.594, 18.493], [7.241, 9.211, 23.596], [7.472, 8.895, 14.853], [2.011, 4.596, 21.766], [0.252, 6.767, 23.015], [7.247, 3.694, 20.195], [7.267, 5.582, 21.268], [0.256, 3.737, 20.159], [5.768, 7.137, 17.519], [9.909, 8.995, 14.536], [5.501, 9.691, 21.736], [0.393, 4.747, 14.323], [9.025, 9.836, 17.974], [0.1, 5.383, 17.546], [8.959, 8.068, 19.16], [5.54, 2.632, 20.639], [1.998, 8.021, 22.876], [5.725, 4.019, 17.407], [1.949, 9.93, 17.938], [0.268, 1.197, 20.505], [9.005, 7.115, 21.07], [8.996, 9.685, 21.75], [1.938, 8.253, 19.277], [6.825, 5.574, 11.165], [3.944, 7.663, 12.802], [9.879, 8.984, 11.078], [2.05, 7.24, 17.57], [9.096, 2.047, 12.723], [6.918, 4.987, 13.775], [1.798, 2.69, 16.929], [7.352, 1.427, 16.661], [5.398, 8.324, 15.698], [3.851, 1.932, 16.849], [5.38, 0.962, 14.539], [3.838, 5.932, 16.264], [7.167, 6.353, 15.62], [3.963, 3.486, 18.15], [0.624, 10.045, 15.648]]}, "structure_after_r2SCAN": {"cell_angstrom": [10.5, 10.5, 29.0], "elements": "Si O Si O O O O Si Si Si O Si Si O O O O O Si O O O Si Si O O Si O O Si Si O Si O O O O O Si O O Si O O O O O Si Si O O O O Si Si O O O O O O Si Si O O O O Si O Si O O O Hf Hf O Hf Hf O Hf Hf O O O O O O O O O Hf Hf Hf O O O O O O O Hf Hf Hf Hf O O O O Hf O O O Hf O O Hf O O O O O Hf O O O O O Hf O O O O Hf O Hf Hf Hf Hf O O O O O Hf O Li Li O Li Th Li O Th O O O O Li Li", "tags": "111110010000110110011101010101100001001110000101001011000001110010111011222111211211211111222111121211121212111112122212112122121112111112111221111111111111111", "positions_angstrom": [[6.516, 6.841, 10.063], [2.41, 5.182, 14.157], [1.864, 4.365, 10.937], [3.546, 0.981, 12.541], [7.154, 0.247, 10.157], [4.228, 0.771, 6.35], [3.615, 0.023, 8.705], [9.989, 5.995, 10.393], [8.544, 1.323, 6.466], [1.654, 8.799, 6.971], [7.317, 7.693, 6.448], [6.32, 3.353, 6.502], [3.056, 6.134, 17.694], [6.931, 2.997, 10.32], [10.498, 6.438, 8.892], [4.087, 9.396, 14.107], [9.019, 4.696, 10.052], [3.289, 8.769, 6.801], [4.272, 9.977, 7.32], [6.831, 8.225, 10.802], [4.769, 6.597, 13.926], [0.328, 6.456, 15.731], [1.027, 1.058, 6.182], [5.573, 2.952, 9.467], [3.034, 5.487, 8.367], [4.413, 2.133, 10.266], [7.544, 6.204, 7.09], [9.416, 7.215, 11.16], [8.376, 9.32, 8.331], [3.12, 1.761, 11.206], [7.755, 4.233, 10.902], [3.107, 3.1, 7.477], [0.102, 6.146, 7.312], [7.594, 2.522, 5.918], [7.888, 10.376, 6.05], [8.737, 1.01, 14.328], [9.104, 5.886, 6.783], [1.35, 9.315, 8.512], [4.7, 0.247, 13.402], [9.757, 0.076, 10.22], [0.592, 5.21, 11.463], [2.081, 4.222, 8.012], [1.308, 1.248, 7.787], [0.946, 4.78, 7.004], [2.177, 1.953, 5.404], [2.345, 3.083, 11.782], [8.712, 1.345, 8.111], [6.992, 9.729, 11.396], [7.343, 9.203, 7.051], [6.665, 4.953, 6.51], [8.05, 3.758, 12.397], [1.139, 9.95, 5.924], [5.694, 10.097, 12.268], [4.013, 5.634, 9.614], [8.544, 0.18, 9.235], [5.803, 9.532, 7.442], [6.145, 2.661, 7.981], [0.892, 7.412, 6.662], [7.179, 6.339, 8.669], [2.195, 4.781, 17.782], [1.506, 3.786, 9.46], [8.581, 9.957, 14.04], [2.012, 0.276, 8.899], [4.918, 3.121, 5.666], [3.108, 5.428, 10.942], [10.025, 1.533, 5.822], [2.022, 0.887, 10.392], [3.884, 5.452, 14.73], [5.076, 4.469, 9.422], [3.613, 2.255, 6.176], [4.892, 6.968, 9.817], [8.256, 9.72, 12.449], [2.005, 9.817, 21.763], [9.011, 8.146, 22.893], [0.272, 5.709, 21.285], [0.191, 6.517, 19.36], [9.028, 2.838, 20.688], [9.229, 2.492, 15.756], [9.021, 4.72, 21.791], [7.109, 5.55, 17.553], [5.466, 8.224, 19.254], [7.262, 6.901, 23.021], [7.322, 6.482, 19.372], [7.344, 1.325, 20.54], [5.509, 1.754, 22.468], [0.18, 9.23, 19.647], [7.154, 9.249, 19.451], [4.87, 4.153, 14.716], [8.855, 4.615, 17.578], [7.46, 3.624, 15.229], [3.752, 0.418, 22.3], [7.253, 0.418, 22.312], [5.509, 8.154, 22.887], [5.116, 9.804, 17.48], [3.804, 3.814, 20.16], [1.957, 2.03, 18.712], [9.14, 5.983, 13.944], [3.764, 9.34, 23.603], [9.068, 7.258, 17.384], [9.012, 1.75, 22.484], [0.229, 0.635, 18.511], [5.676, 2.573, 16.035], [3.697, 0.711, 18.419], [3.772, 5.712, 21.284], [3.762, 9.209, 19.618], [2.011, 1.754, 22.466], [0.126, 1.253, 16.549], [2.0, 7.247, 21.087], [9.084, 7.439, 15.353], [3.682, 1.28, 20.476], [10.101, 3.14, 13.994], [3.843, 6.433, 19.128], [1.998, 2.804, 20.644], [5.522, 4.726, 21.78], [9.05, 1.97, 18.766], [0.251, 0.416, 22.31], [5.502, 7.246, 21.081], [3.761, 6.899, 23.024], [0.322, 3.945, 16.149], [0.257, 9.336, 23.612], [5.557, 1.706, 18.844], [7.441, 0.736, 18.519], [7.251, 9.339, 23.612], [7.503, 9.035, 14.892], [2.021, 4.724, 21.782], [0.262, 6.895, 23.03], [7.257, 3.828, 20.218], [7.277, 5.71, 21.283], [0.266, 3.865, 20.183], [5.814, 7.28, 17.552], [9.932, 9.128, 14.514], [5.51, 9.819, 21.751], [0.405, 4.887, 14.333], [9.018, 9.972, 17.993], [0.125, 5.536, 17.544], [8.959, 8.201, 19.18], [5.55, 2.771, 20.665], [2.008, 8.149, 22.892], [5.724, 4.184, 17.42], [1.964, 10.066, 17.984], [0.277, 1.326, 20.521], [9.014, 7.243, 21.085], [9.005, 9.813, 21.766], [1.94, 8.39, 19.301], [6.811, 5.614, 11.153], [3.976, 7.926, 12.874], [9.841, 8.983, 11.098], [2.019, 7.371, 17.587], [9.081, 2.194, 12.793], [6.951, 5.134, 13.782], [1.819, 2.817, 16.929], [7.342, 1.571, 16.685], [5.424, 8.432, 15.735], [3.879, 2.051, 16.857], [5.419, 1.179, 14.486], [3.853, 6.169, 16.241], [7.184, 6.505, 15.62], [3.971, 3.639, 18.17], [0.632, 10.263, 15.559]]}, "run_times": ["melt and quench of 2 cells with the learned potential PET-MAD, 64 runs (159 atoms): 2,558 to 6,768 s each on 4 vCPUs (AMD EPYC, Intel Xeon).", "r²SCAN relaxation, 128 runs (159 atoms): 116 to 1,027 s each on 16 vCPUs (AMD EPYC, Intel Xeon).", "HSE06 single point, 4 runs (159 atoms): 545 to 753 s each on 16 vCPUs (Intel Xeon)."]}